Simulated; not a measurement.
{"formula": "K2InNpCl6", "space_group": "C2/m", "property": "magnetic ground state among collinear orders", "method": {"name": "r²SCAN+U (U = 1 eV on Np)", "program": "dft", "known_error": "Our tests don't give its error for the magnetic order of a compound of Np or Pu, and it can choose the wrong order, or give one to a crystal that really has none."}, "notes": ["The moments are spins alone, and a site's is that within a sphere whose radius is about 0.4 of its atom's shortest bond.", "The values with spin–orbit coupling rest on a further run, with no atom moved and the spins started along c. All the others leave it out. A small change in an actinide's spin doesn't show that the coupling matters little.", "The moments on neptunium are the spins alone, without the orbital moment, which opposes the spin and is usually as large or larger. The real moments on neptunium, and their order, may be quite different, or they may vanish.", "With spin–orbit coupling a gap in r²SCAN+U is usually too narrow, so it needn't be nearer the real one than the gap without."], "caution": "Some of these results are doubtful; see the notes after them.", "structure": {"cell": {"a": 13.245, "b": 7.877, "c": 7.827, "beta": 122.74}, "sites": [["K", "4i", 0.2459, 0, 0.7132], ["In", "2a", 0, 0, 0], ["Np", "2d", 0, 0.5, 0.5], ["Cl", "4i", 0.2776, 0, 0.1396], ["Cl", "8j", 0.0808, 0.2547, 0.3525]], "relaxed_in": "r²SCAN+U (U = 1 eV on Np)", "starting_structure": "a calculated one from the Alexandria database"}, "values": {"magnetic_order": "ferromagnetic", "kind_of_order_is_decided_in_this_method": false, "net_moment_μB_per_formula_unit": 4.0, "magnetisation_T": 0.14, "site_moments_μB": {"Np": 3.7}, "with_spin_orbit": {"sizes_of_spin_moments_μB": {"Np": 3.57}, "net_spin_moment_μB_per_formula_unit": 3.88}, "without_it_on_the_same_k_points": {"sizes_of_spin_moments_μB": {"Np": 3.7}, "net_spin_moment_μB_per_formula_unit": 4.0}}, "ground_state": {"method": "r²SCAN+U", "program": "dft", "energy_above_hull_meV_per_atom": 74}, "notes_on_the_results": {"notes": ["The magnetic order is undecided, since the lowest states are too close to rank with confidence. One of them has opposed spins and no net moment, and the values are for another. The spins lie 7.7 Å or more apart and hardly couple, so they would be paramagnetic at all but the lowest temperatures.", "This is the lowest state found from six collinear starts. With the full k-points, and relaxed only where that promised a gain, the best other state, in which the share of Np–Np pairs that are opposed is all at 7.71 Å and all at 7.83 Å, lies within 0.1 meV per Np of it. The gap depends on the order: in r²SCAN+U and on the same k-points, another state, with opposed spins and no net moment, has a gap that is 0.11 eV wider.", "The electrons with a U may settle in several states, and this is the lowest that a search found in this cell."]}}